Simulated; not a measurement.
{"formula": "TiVP2", "space_group": "P-3m1", "property": "optical response and colour of a metal", "method": {"name": "r²SCAN", "program": "dft", "known_error": "In our tests on 21 metals, its reflectance near 633 nm missed the measured one by 4 percentage points in the median, but by 19 to 28 in copper, TiN and AuAl₂, and in an earlier test by 38 in VN."}, "notes": ["The spectrum is that of independent particles, without local fields or spin–orbit coupling. The free electrons' damping isn't calculated, but taken as 0.1 eV. The transitions between bands are smeared by 0.1 eV, and their lifetimes, which would smooth peaks and dips, are left out.", "A reflectance is a flat surface's at normal incidence, and the colour is that of its mirror reflection in daylight. They and ε are means over polarisations. The film is free-standing and has that mean ε, and the sunlight is AM1.5G. The sphere is far smaller than the wavelength, and a value for a range is a mean over photon energy.", "These are the figures of the magnetic order that is given, and can change much with that order. The plasma energy and colour can be far off if the moments are false. Its magnetic order, with its orbitals, has less symmetry than the structure, and so adds to any difference between polarisations. Domains, or warmth, would average that part out.", "The lowest plasmon is taken as the first energy at which ε₁ rises through zero with an ε₂ under 2, or under 5 if that zero is sharp. The strongest peak of energy loss can lie far higher. Over 8 eV ε₁ often grazes zero, so the plasmon can be many eV wide, and another zero could have counted. Its energy hasn't been tested against measurement.", "The remaining notes are on the crystal's structure and ground state.", "r²SCAN can give a metal moments that are too large, or that the real one lacks, and can choose the wrong order."], "caution": "The crystal's structure or ground state is in some doubt; see the notes after the results.", "structure": {"cell": {"a": 3.41, "c": 6.005}, "sites": [["Ti", "1a", 0, 0, 0], ["V", "1b", 0, 0, 0.5], ["P", "2d", "1/3", "2/3", 0.2548]], "relaxed_in": "r²SCAN", "starting_structure": "a calculated one from the Alexandria database"}, "values": {"unscreened_plasma_energy_of_free_electrons_eV": 2.64, "polarisation_of_plasmon_and_onset": "across c", "lowest_plasmon_eV": 20.07, "interband_onset_eV": null, "reflectance_percent": {"450 nm": 43, "550 nm": 47, "633 nm": 48, "650 nm": 48}, "permittivity_at_633_nm": {"ε1": 2.6, "ε2": 17}, "interband_ε2": {"0.5 eV": 48, "0.75 eV": 39, "1 eV": 35, "1.25 eV": 26, "1.5 eV": 20, "2 eV": 17, "3 eV": 12, "5 eV": 11}, "colour_CIELAB": {"L*": 74, "a*": -1, "b*": 4, "C*": 4}, "sunlight_absorbed_by_an_opaque_piece_percent": 49, "daylight_through_a_10_nm_film_percent": 29, "width_of_hyperbolic_range_eV": null, "absorption_of_a_small_sphere_in_water_um2_per_um3": {"400 to 700 nm": 15, "700 to 1350 nm": 6.0}, "mean_interband_ε2_from_800_to_2500_nm": 33}, "ground_state": {"method": "r²SCAN", "program": "dft", "energy_above_hull_meV_per_atom": 46, "magnetic_order": "antiferromagnetic"}, "notes_on_the_results": {"notes": ["The free electrons' plasma energy is 2.64 eV (2.8 across c and 2.2 along c). The plasmon is given for light polarised across c, where the crystal conducts best. That polarisation's ε₁ first rises through zero at 0.67 eV, but with an ε₂ of 38 that is too damped to count as a plasmon. The lowest zero that is sharp, or has little loss, is the plasmon at 20.07 eV.", "For light polarised across c, the ε₂ of the transitions between bands is already over 1 at 0.3 eV, the lowest energy that is looked at, so no onset is given. A clear window, in which it stays under 1 just above the plasmon, is looked for only where the plasmon lies under 5 eV.", "At 633 nm, by axis, ε is 4.9 + 13i across c and −1.9 + 25i along c. Depending on the polarisation, the reflectance runs from 41 to 59%, a contrast of 18 points.", "The absorption of a small sphere of it in water has no strong, clear peak between 0.5 and 5 eV, but rises to 40 μm² per μm³ by 5 eV. The sphere's plasmon needs ε₁ near −3.5 and a small ε₂.", "From 0.3 eV, the lowest energy that is looked at, to 1.53 eV, ε₁ is negative for one polarisation and positive for another, and that is the widest of several such stretches. But to count as hyperbolic it has to be larger in size than ε₂ in both, and no such range is 0.05 eV wide. Within that stretch it comes nearest at 0.48 eV, where ε is −12 + 50i across c and 21 + 66i along c.", "The order of its spins splits polarisations that the structure makes alike, so its contrast between polarisations and any hyperbolic range may owe something to that order, and aren't given as values.", "The remaining notes are on the crystal's structure and ground state.", "In its magnetic order, a distortion strains the crystal by up to 0.2%, which is averaged out in the structure that is given."]}, "run_times": {"this_property": ["r²SCAN single point with independent-particle optics (8 atoms, 800 k-points, 400-point k-mesh for the optics, 94 bands, k·p interpolation between the k-points, spin-polarised): 59 s on 16 vCPUs (AMD EPYC)."]}}